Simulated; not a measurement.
{"formula": "LiN3", "space_group": "C2/m", "property": "relaxed structure and ground state", "method": {"name": "MS2", "program": "VASP 6.6.1", "in_general": "The crystal is relaxed with density functional theory in VASP, a plane-wave PAW code, using MS2, a meta-GGA functional, with spin. DFT starts from a learned potential's guess (PET-MAD or PET-OMat) where that lies near the starting structure, and from the starting structure too where the guess goes far. A few collinear magnetic orders are tried wherever a moment survives, and the relaxation keeps the starting symmetry unless such an order lowers it. All this is at 0 K, for perfectly ordered crystals, without zero-point energy, spin–orbit coupling, a Hubbard U or long-range dispersion forces. VASP gives the energies, forces and stresses, and our own optimiser moves the atoms and the cell, with the stress corrected for the finite cutoff. In our tests, runs on one structure settled in states up to 0.17 eV per atom apart, and volumes were up to 8% too small."}, "values": {"volume_Å3_per_atom": 10.68, "density_g_per_cm3": 1.9, "formation_energy_eV_per_atom": -0.048, "band_gap_eV": 3.98, "least_direct_gap_eV": 4.46, "magnetic_order": "none"}, "structure": {"cell": {"a": 5.543, "b": 3.295, "c": 4.854, "beta": 105.43}, "sites": [["Li", "2a", 0, 0, 0], ["N", "2d", 0, 0.5, 0.5], ["N", "4i", 0.3857, 0, 0.2587]], "relaxed_in": "MS2", "starting_structure": "a calculated one from the Materials Project", "before_relaxation": {"space_group": "C2/m", "cell": {"a": 5.503, "b": 3.269, "c": 4.84, "beta": 104.78}, "sites": [["Li", "2a", 0, 0, 0], ["N", "2d", 0, 0.5, 0.5], ["N", "4i", 0.3846, 0, 0.2592]]}}, "notes_on_the_results": {"notes": ["Relaxed LiN₃: space group C2/m, 4 atoms in the primitive cell, 10.68 Å³ per atom, 1.90 g/cm³", "Neighbours: Li has 6 N (2 at 2.17 and 4 at 2.26 Å) [LiN₆ octahedron, angles 86 to 94°]. N1 has 2 N at 1.17 Å (180° apart). N2 has 1 N at 1.17 Å and 3 Li (1 at 2.17 and 2 at 2.26 Å). The shortest Li–Li distance is 3.22 Å.", "Formation energy: −0.048 eV per atom, from bcc Li (space group Im-3m) and N₂ molecules.", "Magnetism: no moments survive from a start with parallel spins.", "Band gap (MS2): 3.98 eV, indirect, from the zone-boundary point k = (0, 0, 0.5) to the zone-boundary point k = (1, 0, −0.5). The least direct gap is 4.46 eV, at the zone-boundary point k = (0.5, 0.5, −0.5). Here k is in the reciprocal axes of the conventional cell."]}, "run_times": {"this_calculation": ["VASP, MS2 single point, 2 runs (4 atoms): 29 s (108 k-points, spin-polarised, light settings) and 59 s (486 k-points) on 4 vCPUs (AMD EPYC).", "The learned potential PET-OMat, finite-difference Hessian to precondition DFT's relaxation, 2 runs (4 atoms): 10 s each on 4 vCPUs (Intel Xeon).", "VASP, MS2 relaxation, 2 runs (4 atoms, 4 steps): 89 s (108 k-points) and 3.0 min (486 k-points) on 4 vCPUs (AMD EPYC).", "VASP, MS2 single point with band energies (4 atoms, 196 k-points, bands at 478 k-points): 4.2 min on 4 vCPUs (AMD EPYC).", "Together these used 42 vCPU-minutes."]}}